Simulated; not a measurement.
{"material": "amorphous SiO₂/largely crystalline HfO₂ with an oxide layer of Rb, at 10.9×10¹⁴ cations/cm²", "family": "thinner and thicker dipole layers between amorphous silica and largely crystalline hafnia", "design": {"dopant": "Rb", "codopant": null, "share": 50, "cations": 12}, "added_cations_1e14_per_cm2": {"Rb": 10.88}, "method": "Learned potentials made this structure. NEP89 quenched the two films, and PET-MAD relaxed them, and then, with every mass set to 25 u, melted the middle of the stack at 5000 K, held it at 3200 K for 4.5 ps, cooled it to 1400 K in 9 ps and then to 100 K, and relaxed it. r²SCAN at 500 eV (PAW, Γ point, dipole correction) then relaxed it for up to 12 steps, towards 0.12 eV/Å. Atoms tagged 0 stayed where the potentials put them, and those tagged 2 moved as one body. The undoped stacks' and crystalline oxides' values were calculated beforehand in the DFT code, with the same PAW files. A threshold shift is the vacuum step of a blank, which is the same stack with a layer of HfO₂, less this stack's. The blank's layer has as many cations as this one. What HSE06 adds to the blank is taken from a blank with eight. No cell was tested for whether bonds still join the silica to the hafnia.", "check_against_measurements": "At this dose the method failed its check. With La, Al and Y, mean shifts from the blank were 0.37 V off, where predicting no shift gives 0.29, though the three came out in the measured order. From the stack with no layer, which wasn't the check's zero, they were 0.20 V off. The measured values were interpolated or scaled from other doses, and the other elements and quantities are unchecked at this one. No measured shift was compared for Rb.", "limits": "There is no silicon channel, gate metal or fixed charge, and the layer was put at the interface by hand. The potentials have no explicit long-range electrostatics. PET-MAD's energies favour large dipoles more than r²SCAN's do, so it probably exaggerates differences between layers. The slab's free faces can set its gap. The melt's height is fixed by an assumed volume for each oxide, which the added thickness mostly repeats.", "note": "This is one small glass. Its step scatters from glass to glass by 0.6 to 1.2 V, depending on the layer, so only the mean of many is a prediction. A state's shares are as the DFT code divides it among the atoms, and another division would give other shares.", "zero_of_the_shifts": "The blank only adds HfO₂ to HfO₂, which should shift nothing, yet its vacuum step lies 0.41 ± 0.05 V from that of the stack with no layer, for an unknown cause. So the zero of these shifts is unsure by about that much, and those from the blank were mostly more negative than the measured ones.", "threshold_shift_of_all_cells_V": {"mean": -2.973, "standard_error": 0.124, "cells": 98, "mean_from_the_stack_with_no_layer": -2.576}, "r2SCAN": {"vacuum_step_hafnia_less_silica_eV": 0.787, "slab_gap_eV": 3.013, "highest_filled_state_shares": {"Si": 0.0, "O": 0.94, "Hf": 0.02, "Rb": 0.04}, "lowest_empty_state_shares": {"Si": 0.22, "O": 0.66, "Hf": 0.0, "Rb": 0.12}, "threshold_shift_V": -2.31, "largest_force_left_eV_per_angstrom": 0.302, "dopants": {"Rb": {"effective_coordination_number": 5.51, "oxygen_bond_angstrom": 2.894, "share_of_its_oxygens_on_Si": 0.51, "share_of_its_oxygens_on_Hf": 0.49}}, "Si_O_Si_bridges": 47, "oxygens_on_one_Si": 3, "O_O_bonds": 0}, "structure_from_the_learned_potentials": {"cell_angstrom": [10.5, 10.5, 31.0], "elements": "Si O O O O O O O O O Si Si O Si O O O O O Si O O Si Si Si O O Si O O O O O Si Si Si Si O O O Si O Si O O Si O Si O O O O O O O Si Si O O Si O Si Si O O Si O O O O O Si Hf Hf O Hf Hf O O O Hf O Hf O O O O O O O O O O O Hf Hf O O O O O O O O O O O Hf O O O Hf O Hf Hf O Hf O O Hf O Hf Hf O O Hf O O Hf O O Hf Hf O Hf O O O Hf O Hf O O Hf Rb Rb Rb O Rb Rb Rb Rb Rb Rb O O Rb Rb O O O Rb", "tags": "010010000000111110100001100110100011110101010110101010110010011000011110111212122212222222211122112221121221121212111212122211122111212111121221111111111111111111", "positions_angstrom": [[1.001, 0.464, 6.343], [0.829, 9.417, 10.124], [0.733, 9.462, 5.717], [10.414, 1.648, 6.002], [2.694, 8.95, 11.981], [9.079, 9.995, 8.68], [3.467, 5.588, 7.556], [7.79, 6.24, 5.355], [2.524, 7.428, 5.73], [0.857, 7.606, 7.668], [3.625, 1.691, 6.807], [9.263, 5.832, 5.938], [6.695, 1.883, 12.512], [4.208, 9.657, 11.917], [6.248, 4.186, 11.233], [7.965, 4.15, 13.001], [7.042, 6.521, 11.848], [1.061, 4.887, 7.905], [0.702, 0.188, 12.409], [0.24, 6.236, 8.298], [2.949, 3.075, 7.294], [9.174, 3.035, 8.035], [0.988, 7.881, 6.066], [7.752, 5.017, 11.526], [2.283, 4.059, 11.434], [4.939, 6.402, 5.407], [7.831, 2.153, 5.977], [0.106, 1.61, 11.74], [0.153, 6.591, 9.842], [4.55, 7.909, 7.487], [5.045, 1.942, 10.272], [6.599, 3.22, 8.035], [0.977, 0.293, 7.949], [2.572, 4.368, 8.168], [7.937, 2.545, 13.37], [0.024, 0.004, 9.214], [0.146, 6.408, 11.444], [7.397, 8.922, 10.525], [10.41, 6.859, 5.345], [5.269, 8.371, 12.114], [3.802, 6.824, 6.522], [7.647, 2.271, 10.169], [9.294, 2.764, 6.411], [8.254, 4.724, 9.913], [5.089, 1.95, 6.139], [6.375, 7.761, 11.09], [2.681, 4.179, 9.793], [7.906, 3.385, 9.012], [1.152, 2.841, 11.684], [3.947, 0.714, 8.04], [4.37, 0.236, 13.002], [9.305, 6.053, 7.562], [10.268, 1.258, 10.198], [6.349, 5.993, 7.517], [1.46, 5.502, 11.762], [6.308, 2.581, 11.086], [7.565, 9.588, 9.011], [6.233, 4.165, 5.58], [0.352, 7.896, 12.167], [6.339, 5.727, 5.91], [6.504, 0.295, 8.785], [4.976, 0.629, 9.317], [1.132, 9.27, 11.72], [2.498, 0.951, 5.895], [7.126, 8.416, 7.992], [6.422, 2.822, 6.448], [9.533, 4.225, 5.686], [9.323, 5.747, 11.975], [5.598, 7.168, 9.782], [3.381, 3.941, 12.523], [4.398, 9.952, 10.287], [5.906, 7.376, 8.222], [2.279, 1.363, 21.881], [8.915, 8.201, 21.529], [3.162, 4.612, 16.516], [8.843, 7.04, 25.226], [5.134, 3.72, 21.411], [1.839, 8.294, 23.642], [3.31, 9.988, 22.045], [1.843, 0.319, 23.836], [3.592, 9.706, 24.125], [5.342, 8.294, 23.644], [6.721, 7.804, 17.695], [0.095, 5.89, 25.649], [3.592, 3.083, 25.596], [8.842, 5.567, 23.84], [0.092, 8.33, 25.598], [5.34, 3.043, 23.64], [7.088, 3.082, 25.596], [7.092, 8.332, 25.601], [3.593, 0.643, 25.65], [10.448, 0.653, 18.287], [3.914, 2.144, 21.204], [9.004, 9.214, 19.882], [3.592, 4.455, 24.125], [0.092, 9.705, 24.128], [3.42, 4.576, 22.076], [5.385, 5.721, 20.779], [0.093, 3.082, 25.594], [7.091, 0.643, 25.655], [1.843, 3.045, 23.64], [7.074, 9.129, 22.002], [1.707, 0.354, 20.281], [3.593, 5.892, 25.652], [7.602, 6.805, 20.999], [8.841, 8.294, 23.644], [5.344, 0.318, 23.836], [9.164, 3.206, 21.503], [9.018, 4.349, 19.892], [5.341, 5.569, 23.837], [2.758, 1.866, 17.869], [7.092, 9.705, 24.13], [1.904, 8.757, 19.046], [1.844, 7.039, 25.224], [7.222, 5.136, 19.867], [1.888, 10.03, 16.211], [1.831, 0.086, 18.013], [8.841, 0.318, 23.841], [5.991, 3.528, 19.587], [5.343, 1.79, 25.224], [0.476, 7.199, 21.147], [8.842, 1.79, 25.225], [5.342, 7.04, 25.226], [7.09, 5.893, 25.65], [0.07, 9.646, 21.973], [1.906, 8.769, 21.039], [3.292, 7.297, 21.237], [0.093, 0.642, 25.65], [1.843, 1.792, 25.223], [1.939, 4.929, 19.49], [0.201, 4.54, 22.057], [1.802, 5.606, 21.318], [7.091, 4.456, 24.125], [8.06, 8.718, 16.702], [0.093, 4.455, 24.124], [0.306, 1.944, 21.558], [8.49, 1.629, 20.455], [7.166, 4.044, 21.962], [10.029, 0.416, 20.235], [1.845, 5.57, 23.833], [2.034, 3.736, 17.783], [3.588, 8.333, 25.595], [8.841, 3.044, 23.641], [5.552, 7.645, 21.304], [2.834, 1.736, 14.537], [6.01, 10.252, 15.055], [3.79, 6.231, 14.116], [5.539, 7.463, 16.253], [9.819, 10.452, 15.49], [2.916, 7.453, 9.73], [5.697, 4.003, 16.672], [10.261, 6.788, 18.292], [7.868, 6.802, 14.569], [5.98, 0.537, 20.142], [5.664, 8.333, 19.463], [7.347, 5.942, 18.049], [8.683, 2.652, 17.67], [0.226, 4.283, 14.315], [0.365, 3.875, 16.897], [7.861, 2.227, 14.91], [9.392, 1.975, 12.733], [3.514, 6.929, 18.094]]}, "structure_after_r2SCAN": {"cell_angstrom": [10.5, 10.5, 31.0], "elements": "Si O O O O O O O O O Si Si O Si O O O O O Si O O Si Si Si O O Si O O O O O Si Si Si Si O O O Si O Si O O Si O Si O O O O O O O Si Si O O Si O Si Si O O Si O O O O O Si Hf Hf O Hf Hf O O O Hf O Hf O O O O O O O O O O O Hf Hf O O O O O O O O O O O Hf O O O Hf O Hf Hf O Hf O O Hf O Hf Hf O O Hf O O Hf O O Hf Hf O Hf O O O Hf O Hf O O Hf Rb Rb Rb O Rb Rb Rb Rb Rb Rb O O Rb Rb O O O Rb", "tags": "010010000000111110100001100110100011110101010110101010110010011000011110111212122212222222211122112221121221121212111212122211122111212111121221111111111111111111", "positions_angstrom": [[1.001, 0.464, 6.343], [0.835, 9.377, 10.094], [0.733, 9.462, 5.717], [10.414, 1.648, 6.002], [2.732, 8.943, 11.934], [9.079, 9.995, 8.68], [3.467, 5.588, 7.556], [7.79, 6.24, 5.355], [2.524, 7.428, 5.73], [0.857, 7.606, 7.668], [3.625, 1.691, 6.807], [9.263, 5.832, 5.938], [6.788, 1.848, 12.504], [4.233, 9.666, 11.868], [6.259, 4.144, 11.221], [8.016, 4.118, 12.943], [6.976, 6.485, 11.831], [1.061, 4.887, 7.905], [0.747, 0.162, 12.36], [0.24, 6.236, 8.298], [2.949, 3.075, 7.294], [9.174, 3.035, 8.035], [0.988, 7.881, 6.066], [7.739, 5.006, 11.532], [2.337, 4.078, 11.412], [4.939, 6.402, 5.407], [7.831, 2.153, 5.977], [0.218, 1.604, 11.698], [0.156, 6.595, 9.833], [4.55, 7.909, 7.487], [5.07, 1.909, 10.28], [6.599, 3.22, 8.035], [0.977, 0.293, 7.949], [2.572, 4.368, 8.168], [8.057, 2.52, 13.317], [0.037, -0.016, 9.211], [0.135, 6.394, 11.434], [7.406, 8.896, 10.518], [10.41, 6.859, 5.345], [5.281, 8.382, 12.095], [3.802, 6.824, 6.522], [7.665, 2.251, 10.145], [9.294, 2.764, 6.411], [8.25, 4.722, 9.909], [5.089, 1.95, 6.139], [6.36, 7.743, 11.074], [2.701, 4.197, 9.77], [7.906, 3.385, 9.012], [1.326, 2.774, 11.67], [3.947, 0.714, 8.04], [4.432, 0.332, 12.837], [9.305, 6.053, 7.562], [10.353, 1.268, 10.159], [6.349, 5.993, 7.517], [1.4, 5.436, 11.744], [6.34, 2.542, 11.097], [7.565, 9.588, 9.011], [6.233, 4.165, 5.58], [0.39, 7.883, 12.148], [6.339, 5.727, 5.91], [6.504, 0.295, 8.785], [4.977, 0.611, 9.316], [1.176, 9.246, 11.683], [2.498, 0.951, 5.895], [7.126, 8.416, 7.992], [6.422, 2.822, 6.448], [9.533, 4.225, 5.686], [9.267, 5.84, 11.949], [5.597, 7.147, 9.768], [3.536, 4.081, 12.386], [4.407, 9.893, 10.222], [5.906, 7.376, 8.222], [3.418, 1.341, 21.427], [10.075, 8.139, 21.098], [4.04, 4.559, 16.242], [9.998, 7.009, 24.77], [6.276, 3.718, 20.932], [2.994, 8.263, 23.186], [4.468, 9.974, 21.592], [2.997, 0.288, 23.381], [4.747, 9.675, 23.67], [6.496, 8.263, 23.188], [7.735, 7.847, 17.328], [1.25, 5.859, 25.194], [4.747, 3.052, 25.141], [9.997, 5.536, 23.384], [1.247, 8.299, 25.143], [6.495, 3.013, 23.185], [8.243, 3.051, 25.14], [8.246, 8.302, 25.146], [4.748, 0.612, 25.194], [11.541, 0.58, 17.894], [5.026, 2.149, 20.719], [10.152, 9.145, 19.445], [4.747, 4.424, 23.67], [1.247, 9.674, 23.672], [4.564, 4.554, 21.616], [6.523, 5.708, 20.31], [1.248, 3.051, 25.139], [8.246, 0.612, 25.199], [2.997, 3.014, 23.185], [8.23, 9.098, 21.556], [2.834, 0.297, 19.842], [4.748, 5.861, 25.197], [8.738, 6.756, 20.616], [9.996, 8.263, 23.188], [6.499, 0.288, 23.38], [10.297, 3.174, 21.053], [10.148, 4.285, 19.412], [6.496, 5.538, 23.381], [3.868, 1.751, 17.426], [8.246, 9.674, 23.674], [3.073, 8.661, 18.624], [2.998, 7.008, 24.768], [8.381, 5.132, 19.42], [2.938, 9.924, 15.809], [2.91, -0.01, 17.62], [9.996, 0.287, 23.385], [7.137, 3.537, 19.103], [6.498, 1.759, 24.768], [1.612, 7.178, 20.726], [9.997, 1.76, 24.77], [6.496, 7.009, 24.77], [8.245, 5.862, 25.194], [1.208, 9.615, 21.535], [3.064, 8.726, 20.628], [4.432, 7.258, 20.836], [1.248, 0.612, 25.195], [2.998, 1.761, 24.768], [2.939, 4.833, 19.11], [1.321, 4.513, 21.611], [2.915, 5.559, 20.923], [8.245, 4.425, 23.67], [8.877, 9.005, 16.363], [1.248, 4.425, 23.669], [1.452, 1.928, 21.088], [9.599, 1.565, 20.074], [8.315, 4.026, 21.489], [11.145, 0.363, 19.842], [3.0, 5.539, 23.378], [2.972, 3.57, 17.459], [4.743, 8.302, 25.14], [9.996, 3.013, 23.186], [6.714, 7.618, 20.927], [3.29, 2.189, 14.357], [5.577, 10.316, 15.305], [4.498, 6.13, 14.032], [6.481, 7.468, 15.942], [10.726, 10.598, 15.315], [2.956, 7.3, 9.827], [6.667, 4.194, 16.307], [11.421, 6.847, 17.894], [8.31, 8.187, 13.832], [7.083, 0.511, 19.802], [6.748, 8.352, 19.095], [8.506, 6.028, 17.638], [9.482, 2.425, 17.401], [0.073, 4.468, 14.435], [1.349, 3.474, 16.475], [8.113, 2.231, 14.852], [9.484, 2.005, 12.616], [4.678, 6.68, 17.946]]}, "run_times": ["melt and quench of 2 cells with the learned potential PET-MAD, 64 runs (162 atoms): 3,650 to 7,437 s each on 4 vCPUs (AMD EPYC).", "r²SCAN relaxation, 106 runs (162 atoms): 187 to 972 s each on 16 vCPUs (AMD EPYC, Intel Xeon).", "HSE06 single point, 4 runs (162 atoms): 448 to 1,031 s each on 16 vCPUs (AMD EPYC, Intel Xeon).", "r²SCAN relaxation (162 atoms): 435 s on 16 vCPUs (AMD EPYC)."]}